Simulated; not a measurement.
{"material": "amorphous SiO₂/largely crystalline HfO₂ with an oxide layer of 75% Sr and 25% V", "family": "dipole layers between amorphous silica and largely crystalline hafnia", "design": {"dopant": "V", "codopant": "Sr", "share": 75}, "added_cations_1e14_per_cm2": {"Sr": 5.44, "V": 1.81}, "method": "Learned potentials made this structure. NEP89 quenched the two films, and PET-MAD relaxed them, and then, with every mass set to 25 u, melted the middle of the stack at 5000 K, held it at 3200 K for 4.5 ps, cooled it to 1400 K in 9 ps and then to 100 K, and relaxed it. r²SCAN at 500 eV (PAW, Γ point, dipole correction) then relaxed it for up to 12 steps, towards 0.12 eV/Å. Atoms tagged 0 stayed where the potentials put them, and those tagged 2 moved as one body. The undoped stacks' and crystalline oxides' values were calculated beforehand in the DFT code, with the same PAW files. A threshold shift is the vacuum step of a blank, which is the same stack with a layer of HfO₂, less this stack's.", "check_against_measurements": "This method missed its check: for six elements, differences between mean shifts were 0.32 V off, where 0.25 was allowed and predicting no change gives 0.44. That supports a large change's direction, and not its size. The other quantities are unchecked. Measured with Sr alone, in other stacks: the most negative of five caps of unknown dose (Kirsch et al., Applied Physics Letters, 2008), whose shifts were 0.25 to 0.6 V in size (Sivasubramani et al., VLSI Symposium 2007). No measured shift was compared for V.", "limits": "There is no silicon channel, gate metal or fixed charge, and the layer was put at the interface by hand. The potentials have no explicit long-range electrostatics. PET-MAD's energies favour large dipoles more than r²SCAN's do, so it probably exaggerates differences between layers. The slab's free faces can set its gap. The melt's height is fixed by an assumed volume for each oxide, which the added thickness mostly repeats.", "note": "This is one small glass. Its step scatters from glass to glass by 0.6 to 1.2 V, depending on the layer, so only the mean of many is a prediction. A state's shares are as the DFT code divides it among the atoms, and another division would give other shares.", "zero_of_the_shifts": "The blank only adds HfO₂ to HfO₂, which should shift nothing, yet its vacuum step lies 0.26 ± 0.05 V from that of the stack with no layer, for an unknown cause. So the zero of these shifts is unsure by about that much, and those from the blank were mostly more negative than the measured ones.", "threshold_shift_of_all_cells_V": {"mean": -0.966, "standard_error": 0.083, "cells": 128, "mean_from_the_stack_with_no_layer": -0.702}, "r2SCAN": {"vacuum_step_hafnia_less_silica_eV": -1.0, "slab_gap_eV": 2.025, "highest_filled_state_shares": {"O": 0.94, "Si": 0.0, "Hf": 0.02, "Sr": 0.02, "V": 0.03}, "lowest_empty_state_shares": {"O": 0.28, "Si": 0.0, "Hf": 0.03, "Sr": 0.01, "V": 0.67}, "threshold_shift_V": -0.584, "largest_force_left_eV_per_angstrom": 0.095, "dopants": {"Sr": {"effective_coordination_number": 5.87, "oxygen_bond_angstrom": 2.574, "share_of_its_oxygens_on_Si": 0.34, "share_of_its_oxygens_on_Hf": 0.69}, "V": {"effective_coordination_number": 3.92, "oxygen_bond_angstrom": 1.713, "share_of_its_oxygens_on_Si": 0.12, "share_of_its_oxygens_on_Hf": 0.88}}, "Si_O_Si_bridges": 46, "oxygens_on_one_Si": 5, "O_O_bonds": 0}, "structure_from_the_learned_potentials": {"cell_angstrom": [10.5, 10.5, 29.0], "elements": "O O Si O O O O Si O O O Si O O O Si O Si Si O O O O O O O Si O Si Si O O O Si O O Si O Si O Si O O O O Si O O Si O Si O O O O Si O O Si O O Si Si O O Si Si O Si Si O O O Hf O Hf O Hf Hf Hf Hf Hf O O O O O Hf O O O O O O O Hf O Hf O Hf O Hf O O Hf O Hf O Hf O O O Hf O O O O Hf O O O O O Hf O Hf Hf O O O Hf O Hf O O O O Hf O Hf O O O O Sr O O Sr V V O Sr O O O O O O O Sr O Sr Sr", "tags": "0111011001111001111101001101100101010000011001100000110001111011000011011112221212222212111212112221222111221211112221221212112112111111222221211111111111111111111", "positions_angstrom": [[8.967, 6.445, 8.107], [7.26, 4.384, 12.311], [2.957, 3.772, 11.866], [5.019, 6.642, 9.755], [9.405, 0.626, 7.993], [8.595, 6.597, 12.348], [9.001, 4.982, 10.176], [9.169, 3.607, 6.238], [5.308, 5.463, 5.279], [4.11, 10.323, 16.023], [9.161, 9.077, 12.241], [7.99, 8.031, 11.849], [2.709, 7.086, 10.901], [7.286, 8.563, 7.871], [1.901, 3.538, 7.52], [10.39, 10.032, 11.843], [7.392, 0.272, 9.476], [2.088, 4.322, 8.942], [8.988, 10.459, 9.352], [2.706, 9.505, 9.565], [4.008, 9.13, 7.36], [3.68, 4.64, 8.939], [6.119, 5.39, 7.712], [0.86, 5.498, 8.78], [3.405, 9.297, 12.142], [5.891, 1.612, 11.048], [3.455, 10.267, 8.355], [8.241, 3.658, 14.669], [2.492, 8.724, 10.938], [6.698, 5.622, 6.16], [3.082, 10.198, 5.198], [9.847, 0.478, 10.618], [2.336, 0.606, 7.531], [6.907, 3.838, 13.803], [7.866, 4.524, 5.813], [2.054, 4.206, 13.097], [9.377, 0.523, 6.366], [7.292, 7.122, 5.804], [1.704, 3.716, 5.917], [3.676, 7.601, 5.064], [1.979, 0.696, 5.936], [0.958, 8.829, 11.416], [6.781, 8.76, 12.636], [3.804, 6.419, 7.244], [4.608, 0.813, 8.878], [4.235, 6.466, 11.172], [5.878, 4.698, 14.773], [8.884, 2.026, 5.914], [8.414, 7.812, 8.781], [9.402, 3.874, 7.823], [4.685, 5.792, 8.435], [0.396, 0.261, 5.789], [2.031, 3.642, 10.45], [4.098, 4.932, 11.63], [2.661, 4.949, 5.354], [9.754, 5.168, 8.728], [0.123, 4.007, 5.556], [9.955, 4.424, 12.494], [5.174, 1.621, 12.496], [4.906, 7.403, 12.27], [7.722, 7.696, 10.268], [7.172, 8.71, 6.237], [8.692, 5.034, 11.791], [3.741, 2.367, 12.273], [8.358, 9.813, 5.868], [4.127, 9.036, 5.743], [3.829, 6.07, 5.661], [2.122, 2.226, 5.361], [5.186, 9.089, 12.178], [5.846, 0.431, 9.937], [5.762, 9.239, 5.571], [9.533, 8.926, 9.096], [0.354, 9.767, 20.285], [10.409, 0.355, 16.684], [9.058, 1.309, 15.623], [3.834, 9.435, 22.401], [0.333, 5.554, 23.881], [2.081, 1.599, 23.504], [3.117, 1.237, 16.969], [7.33, 4.191, 22.411], [5.668, 10.444, 19.68], [2.082, 6.851, 23.509], [9.072, 5.601, 21.929], [7.334, 7.999, 23.936], [9.07, 0.351, 21.918], [0.332, 7.997, 23.932], [1.782, 5.088, 18.106], [0.332, 4.188, 22.406], [4.87, 1.38, 18.51], [3.614, 5.457, 16.137], [0.403, 3.839, 16.172], [5.585, 8.321, 22.12], [4.27, 2.848, 16.196], [2.081, 5.6, 21.926], [9.161, 10.005, 18.159], [1.907, 0.516, 19.842], [7.33, 2.746, 23.934], [7.332, 9.437, 22.401], [9.078, 3.075, 22.117], [8.807, 5.493, 19.779], [9.081, 8.321, 22.117], [0.331, 9.436, 22.403], [7.326, 0.304, 23.875], [0.331, 1.855, 20.211], [8.871, 3.192, 16.531], [3.762, 9.93, 20.234], [9.078, 1.6, 23.503], [5.58, 3.074, 22.12], [9.195, 0.714, 19.825], [5.583, 5.603, 21.928], [4.438, 4.022, 20.072], [1.929, 10.223, 17.933], [1.466, 5.636, 16.204], [6.108, 2.394, 13.614], [3.833, 0.301, 23.874], [2.084, 3.072, 22.114], [0.332, 2.744, 23.927], [7.947, 8.347, 18.633], [5.579, 0.352, 21.916], [3.832, 7.996, 23.932], [3.874, 7.044, 19.308], [2.082, 8.321, 22.117], [7.499, 9.533, 20.298], [5.584, 6.85, 23.514], [7.199, 4.238, 20.248], [5.242, 5.82, 19.79], [5.58, 1.597, 23.504], [9.22, 4.481, 18.119], [10.12, 6.305, 15.069], [0.324, 0.304, 23.874], [6.069, 2.99, 18.964], [7.013, 2.721, 17.178], [0.685, 3.492, 18.674], [2.116, 7.21, 15.047], [0.176, 4.605, 20.287], [2.282, 2.208, 18.623], [7.329, 5.554, 23.891], [9.081, 6.852, 23.513], [3.829, 2.744, 23.934], [3.832, 4.188, 22.408], [2.079, 0.349, 21.921], [6.064, 9.241, 18.125], [3.832, 5.554, 23.883], [10.397, 9.208, 15.469], [1.472, 6.911, 19.79], [9.495, 7.291, 19.438], [5.56, 4.827, 17.83], [6.433, 0.684, 15.726], [4.898, 4.421, 16.235], [9.929, 7.642, 16.079], [1.535, 1.18, 15.742], [2.248, 9.645, 14.304], [9.874, 1.949, 17.974], [7.028, 6.671, 19.338], [8.33, 7.756, 16.696], [5.166, 0.092, 13.112], [7.232, 1.491, 19.725], [0.564, 0.392, 12.976], [5.394, 9.537, 10.607], [0.281, 2.645, 13.808], [0.569, 7.226, 17.279], [3.848, 8.215, 17.218], [0.856, 6.359, 12.844]]}, "structure_after_r2SCAN": {"cell_angstrom": [10.5, 10.5, 29.0], "elements": "O O Si O O O O Si O O O Si O O O Si O Si Si O O O O O O O Si O Si Si O O O Si O O Si O Si O Si O O O O Si O O Si O Si O O O O Si O O Si O O Si Si O O Si Si O Si Si O O O Hf O Hf O Hf Hf Hf Hf Hf O O O O O Hf O O O O O O O Hf O Hf O Hf O Hf O O Hf O Hf O Hf O O O Hf O O O O Hf O O O O O Hf O Hf Hf O O O Hf O Hf O O O O Hf O Hf O O O O Sr O O Sr V V O Sr O O O O O O O Sr O Sr Sr", "tags": "0111011001111001111101001101100101010000011001100000110001111011000011011112221212222212111212112221222111221211112221221212112112111111222221211111111111111111111", "positions_angstrom": [[8.967, 6.445, 8.107], [7.171, 4.405, 12.232], [2.914, 3.745, 11.851], [5.013, 6.624, 9.765], [9.405, 0.626, 7.993], [8.56, 6.584, 12.326], [8.973, 4.989, 10.152], [9.169, 3.607, 6.238], [5.308, 5.463, 5.279], [3.954, 10.249, 15.89], [9.126, 9.068, 12.201], [7.957, 8.015, 11.834], [2.691, 7.073, 10.859], [7.286, 8.563, 7.871], [1.901, 3.538, 7.52], [10.365, 10.009, 11.806], [7.388, 0.255, 9.465], [2.083, 4.321, 8.936], [8.98, 10.453, 9.341], [2.68, 9.502, 9.543], [4.008, 9.13, 7.36], [3.675, 4.64, 8.929], [6.119, 5.39, 7.712], [0.86, 5.498, 8.78], [3.384, 9.289, 12.102], [5.887, 1.599, 11.022], [3.455, 10.267, 8.355], [8.144, 3.68, 14.572], [2.467, 8.708, 10.906], [6.698, 5.622, 6.16], [3.082, 10.198, 5.198], [9.844, 0.477, 10.597], [2.336, 0.606, 7.531], [6.807, 3.854, 13.723], [7.866, 4.524, 5.813], [2.0, 4.155, 13.079], [9.377, 0.523, 6.366], [7.292, 7.122, 5.804], [1.704, 3.716, 5.917], [3.676, 7.601, 5.064], [1.979, 0.696, 5.936], [0.932, 8.801, 11.387], [6.744, 8.734, 12.618], [3.804, 6.419, 7.244], [4.608, 0.813, 8.878], [4.205, 6.446, 11.17], [5.753, 4.705, 14.661], [8.884, 2.026, 5.914], [8.414, 7.812, 8.781], [9.402, 3.874, 7.823], [4.685, 5.792, 8.435], [0.396, 0.261, 5.789], [2.009, 3.629, 10.428], [4.048, 4.916, 11.631], [2.661, 4.949, 5.354], [9.754, 5.168, 8.728], [0.123, 4.007, 5.556], [9.887, 4.391, 12.445], [5.132, 1.606, 12.445], [4.86, 7.392, 12.272], [7.7, 7.693, 10.251], [7.172, 8.71, 6.237], [8.63, 5.024, 11.759], [3.695, 2.329, 12.208], [8.358, 9.813, 5.868], [4.127, 9.036, 5.743], [3.829, 6.07, 5.661], [2.122, 2.226, 5.361], [5.154, 9.074, 12.148], [5.844, 0.417, 9.919], [5.762, 9.239, 5.571], [9.534, 8.92, 9.095], [0.174, 9.683, 20.12], [10.254, 0.276, 16.532], [8.91, 1.243, 15.47], [3.653, 9.355, 22.24], [0.152, 5.474, 23.72], [1.9, 1.518, 23.344], [2.968, 1.166, 16.84], [7.149, 4.111, 22.25], [5.501, 10.348, 19.512], [1.902, 6.77, 23.348], [8.892, 5.521, 21.769], [7.154, 7.918, 23.775], [8.889, 0.27, 21.757], [0.151, 7.916, 23.771], [1.629, 4.98, 17.978], [0.151, 4.108, 22.246], [4.698, 1.287, 18.354], [3.456, 5.392, 15.99], [0.254, 3.754, 16.038], [5.404, 8.24, 21.96], [4.108, 2.779, 16.024], [1.9, 5.52, 21.765], [8.994, 9.916, 17.994], [1.737, 0.416, 19.685], [7.149, 2.666, 23.773], [7.151, 9.357, 22.241], [8.898, 2.994, 21.957], [8.635, 5.409, 19.626], [8.9, 8.24, 21.957], [0.15, 9.356, 22.242], [7.146, 0.224, 23.715], [0.156, 1.766, 20.069], [8.706, 3.113, 16.41], [3.592, 9.845, 20.072], [8.897, 1.52, 23.343], [5.399, 2.994, 21.959], [9.028, 0.624, 19.667], [5.402, 5.522, 21.767], [4.271, 3.936, 19.91], [1.771, 10.135, 17.778], [1.318, 5.519, 16.081], [6.046, 2.394, 13.55], [3.653, 0.221, 23.714], [1.903, 2.991, 21.954], [0.151, 2.664, 23.766], [7.789, 8.255, 18.468], [5.398, 0.271, 21.755], [3.652, 7.915, 23.771], [3.72, 6.964, 19.169], [1.901, 8.241, 21.956], [7.332, 9.436, 20.132], [5.403, 6.77, 23.353], [7.017, 4.156, 20.083], [5.082, 5.734, 19.642], [5.399, 1.516, 23.344], [9.069, 4.391, 17.983], [9.977, 6.193, 14.938], [0.143, 0.223, 23.713], [5.889, 2.9, 18.813], [6.836, 2.667, 17.015], [0.523, 3.394, 18.547], [1.945, 7.133, 14.906], [0.004, 4.525, 20.139], [2.124, 2.112, 18.489], [7.148, 5.474, 23.731], [8.9, 6.771, 23.353], [3.648, 2.663, 23.773], [3.651, 4.107, 22.248], [1.898, 0.268, 21.761], [5.911, 9.161, 17.948], [3.651, 5.473, 23.722], [10.269, 9.123, 15.336], [1.306, 6.827, 19.637], [9.324, 7.204, 19.273], [5.384, 4.741, 17.677], [6.287, 0.597, 15.591], [4.738, 4.353, 16.087], [9.81, 7.541, 15.93], [1.385, 1.126, 15.627], [2.136, 9.56, 14.233], [9.715, 1.855, 17.829], [6.863, 6.578, 19.161], [8.214, 7.633, 16.542], [5.144, 0.081, 13.065], [7.056, 1.398, 19.553], [0.541, 0.359, 12.935], [5.384, 9.521, 10.579], [0.184, 2.593, 13.735], [0.439, 7.125, 17.143], [3.712, 8.123, 17.072], [0.807, 6.313, 12.768]]}, "run_times": ["melt and quench of 2 cells with the learned potential PET-MAD, 64 runs (163 atoms): 2,560 to 5,248 s each on 4 vCPUs (AMD EPYC, Intel Xeon).", "r²SCAN relaxation, 128 runs (163 atoms): 107 to 1,574 s each on 16 vCPUs (AMD EPYC, Intel Xeon).", "HSE06 single point, 4 runs (163 atoms): 439 to 1,027 s each on 16 vCPUs (AMD EPYC, Intel Xeon)."]}